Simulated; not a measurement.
{"formula": "La3Y2ScTe6", "space_group": "C2/m", "property": "band gap", "method": {"name": "HSE06, without phonons or spin–orbit coupling", "program": "dft", "known_error": "In our tests HSE06 closed several narrow gaps, of up to 0.3 eV, and an optical one of 0.75 eV. A zero can also be false where the real crystal has a lower symmetry."}, "notes": ["The calculation keeps the crystal's symmetry, so it could miss a gap that needs orbitals or charges to order, or atoms to pair."], "values": {"band_gap_eV": 0.0, "band_gap_with_spin_orbit_eV": null}, "structure": {"cell": {"a": 19.359, "b": 4.396, "c": 8.898, "beta": 104.31}, "sites": [["La", "2a", 0, 0, 0], ["La", "4i", 0.3301, 0, 0.6642], ["Y", "4i", 0.3337, 0, 0.1672], ["Sc", "2c", 0, 0, 0.5], ["Te", "4i", 0.1576, 0, 0.5899], ["Te", "4i", 0.1703, 0, 0.0741], ["Te", "4i", 0.498, 0, 0.2697]], "relaxed_in": "r²SCAN+rVV10", "starting_structure": "a calculated one from the Alexandria database"}, "ground_state": {"method": "r²SCAN+rVV10", "program": "dft", "energy_above_hull_meV_per_atom": 27, "band_gap_eV": 0.0, "band_gap_with_spin_orbit_eV": 0.0, "magnetic_order": "none"}, "notes_on_the_results": {"notes": ["HSE06 with spin–orbit coupling wasn't run, since so plain a metal would have no gap with it either."]}, "run_times": {"this_property": ["HSE06 single point with band energies (12 atoms, 36 k-points, bands at 14 k-points): 33 s on 16 vCPUs (AMD EPYC)."]}}